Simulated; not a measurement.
{"formula": "Tm2Ni2In", "space_group": "Cmmm", "property": "plasma frequency and Fermi velocity", "method": {"name": "r²SCAN", "program": "Our DFT code and BoltzTraP2 26.3.1", "known_error": "In our tests on 28 metals, its plasma frequencies missed the measured ones by 13% in the median and were mostly too high, most of all in the magnets Fe and FeSn, at 1.7 and 2.6 times the measured."}, "notes": ["BoltzTraP2 interpolated the bands from 904 irreducible k-points. The sums over the Fermi surface are at 300 K, without spin–orbit coupling. The plasma frequency is Drude's, unscreened. All electrons are taken to have one mean free path λ, which isn't calculated. Correlations that make electrons heavier are left out.", "The remaining notes are on the crystal's structure and ground state.", "Tm is calculated as trivalent, with its 4f electrons held in the core, so their moment and levels are left out. Its PAW file is pslibrary's, regenerated with an added f projector that was set by agreement with VASP."], "caution": "The crystal's structure or ground state is in some doubt; see the notes after the results.", "values": {"plasma_frequency_eV": 4.63, "rms_fermi_velocity_1e5_m_per_s": 5.72, "resistivity_times_mean_free_path_1e-16_ohm_m2": 13.8, "lowest_plasma_frequency_eV": 2.88, "highest_plasma_frequency_eV": 5.45, "resistivity_times_mean_free_path_along_best_axis_1e-16_ohm_m2": 9.91, "resistivity_times_mean_free_path_along_worst_axis_1e-16_ohm_m2": 30.4}, "structure": {"cell": {"a": 3.85, "b": 14.049, "c": 3.574}, "sites": [["Tm", "4i", 0, 0.1394, 0], ["Ni", "4j", 0, 0.3011, 0.5], ["In", "2c", 0.5, 0, 0.5]], "relaxed_in": "r²SCAN", "starting_structure": "a calculated one from the Materials Project"}, "ground_state": {"method": "r²SCAN", "program": "our DFT code", "energy_above_hull_meV_per_atom": 0, "magnetic_order_without_4f_moments": "none"}, "notes_on_the_results": {"notes": ["The plasma frequency is 5.45 eV along a, 5.12 along c and 2.88 along b, with a root mean square of 4.63. On their own k-mesh, these sums have 0.48 states per eV and atom at the Fermi level.", "The resistivity times λ is 9.91 × 10⁻¹⁶ Ω m² along a, 12.0 along c and 30.4 along b, with a harmonic mean of 13.8.", "The remaining notes are on the crystal's structure and ground state.", "Learned potentials relaxed some other structures of this formula and put them higher, and DFT didn't calculate them, so one may still be lower."]}, "run_times": {"this_property": ["Our DFT code, r²SCAN single point with band energies, 4 runs (5 atoms, 448 k-points): from 17 s (bands at 320 k-points) to 25 s (bands at 138 k-points) on 4 vCPUs (AMD EPYC), summing to 87 s.", "Our DFT code, r²SCAN single point with band energies (5 atoms, 448 k-points, bands at 904 k-points): 10 s on 16 vCPUs (AMD EPYC).", "BoltzTraP2, band interpolation and Boltzmann transport, 3 runs (5 atoms, 6 bands): from 7 s (138 irreducible k-points) to 13 s (904 irreducible k-points) on 4 vCPUs (AMD EPYC), summing to 29 s.", "Together these used 10 vCPU-minutes."]}}